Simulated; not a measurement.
{"formula": "BiSiTe3", "space_group": "R-3", "property": "surface energy and band edges", "of": {"face": "(0 1 -1 5)", "termination": "Te, with Te at 1.18 Å, Bi at 1.61 Å, Si at 1.86 Å and Te at 2.34 Å beneath it as cut"}, "method": {"name": "r²SCAN+rVV10 on a slab, with HSE06 for the band edges that are marked so", "program": "dft", "known_error": "In our tests on ten faces, ionisation energies were on average 0.4 eV off in HSE06 and 0.8 in r²SCAN, and up to 1.1 and 1.7 too low (MgO), and seven faces' affinities 0.3 and 0.4 eV off on average, and up to 0.9 and 1.2; the surface energy is untested."}, "notes": ["Layers, chains or molecules can stay where the learned potential left them, with forces under the limit, so the outer atoms' moves are unsure.", "The cut isn't flat, but goes round some atoms.", "The cut breaks 4.3 Bi–Te (3.16 to 3.17 Å) bonds per nm², for the two new faces together.", "The slab is bare and stoichiometric. A learned potential (PET-OMat) chose its cut and starting positions, from which r²SCAN+rVV10 relaxed it, with its middle held. A reconstruction may have been missed.", "The remaining notes are on the crystal's structure and ground state.", "The ground state's two gaps alone don't show whether spin–orbit coupling has inverted the bands.", "Without spin–orbit coupling, the gap in r²SCAN+rVV10 of a compound of Pb, Bi or Po can be far wider than the real one, as it is in PbTe and Bi₂Te₃.", "With spin–orbit coupling a gap in r²SCAN+rVV10 is usually too narrow, unless the bands are inverted, so it needn't be nearer the real one than the gap without."], "caution": "Some of these results are doubtful; see the notes after them.", "values": {"surface_energy_J_per_m2": 0.34, "ionisation_energy_eV": 5.06, "electron_affinity_eV": 4.03, "ionisation_energy_hse06_eV": 5.21, "electron_affinity_hse06_eV": 3.97, "gap_at_face_eV": 1.02, "tensile_surface_stress_averaged_over_directions_N_per_m": 0.2, "outer_atoms_move_out_from_slab_middle_A": {"Te": -0.05}}, "structure": {"cell": {"a": 7.302, "c": 21.84}, "sites": [["Bi", "6c", 0, 0, 0.1671], ["Si", "6c", 0, 0, 0.4471], ["Te", "18f", 0.002, 0.3272, 0.591]], "relaxed_in": "r²SCAN+rVV10", "starting_structure": "a calculated one from the Open Quantum Materials Database", "slab": {"atoms": 50, "thickness_A": 18.0, "surface_cell": {"a": 7.3, "b": 13.32, "gamma": 74.1}}}, "ground_state": {"method": "r²SCAN+rVV10", "program": "dft", "energy_above_hull_meV_per_atom": 0, "magnetic_order": "none"}, "notes_on_the_results": {"notes": ["The values leave out spin–orbit coupling, which takes the crystal's gap from 1.02 to 0.29 eV, and can move both band edges. If it inverts the bands, the real face may have states that cross the gap."]}, "run_times": {"this_property": ["The learned potential PET-OMat, first guess at the structure, which DFT may not use (10 atoms): 7 s on 4 vCPUs (AMD EPYC).", "The learned potential PET-OMat, screening and relaxations of candidate slabs, 3 runs (at most 128 atoms): from 65 s (1 face) to 5.0 min (14 faces) on 16 vCPUs (AMD EPYC), summing to 7.4 min.", "r²SCAN+rVV10 relaxation in a fixed cell, 6 runs (cell with vacuum): from 17 s (20 atoms, 9 k-points, 4 steps) to 90 s (60 atoms, 3 k-points, 7 steps) on 16 vCPUs, summing to 4.7 min.", "r²SCAN+rVV10 single point, 6 runs: from 15 s (10 atoms, 36 k-points) to 36 s (30 atoms, 2 k-points, cell with vacuum) on 4 vCPUs (Intel Xeon), summing to 2.3 min.", "r²SCAN+rVV10 single point, 6 runs (cell with vacuum): from 13 s (30 atoms, 6 k-points) to 40 s (60 atoms, 6 k-points) on 16 vCPUs, summing to 1.9 min.", "r²SCAN+rVV10 single point with band energies, 3 runs (cell with vacuum): from 30 s (30 atoms, 9 k-points, bands at 8 k-points) to 3.1 min (60 atoms, 6 k-points, bands at 17 k-points) on 16 vCPUs (Intel Xeon), summing to 5.8 min.", "r²SCAN+rVV10 single point with band energies, 2 runs (10 atoms, bands at 1 k-point): 8 s (25 k-points) and 12 s (4×4×4 k-mesh) on 4 vCPUs (Intel Xeon).", "HSE06 single point with band energies (10 atoms, 4×4×4 k-mesh, bands at 2 k-points): 34 s on 16 vCPUs (AMD EPYC).", "HSE06 single point, 3 runs (cell with vacuum): from 23 s (20 atoms, 4 k-points) to 1.8 min (40 atoms, 2 k-points) on 16 vCPUs (Intel Xeon), summing to 3.3 min.", "Together these used 6.5 vCPU-hours.", "These runs were for 3 cuts of its faces together."]}}